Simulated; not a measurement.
{"step": "a step that breaks Si94–H290 and forms Si86–Si94 and Si251–H290, which the search gave in place of Si–Si + a free H atom → Si• + H–Si, or a bridge of H", "site": "a vacancy of O", "place": "2.6 Å into the amorphous SiO₂ from interface 1, the upper (001) face of Si₀.₇₅Ge₀.₂₅ under SiO₂", "stack": "HfO₂/SiO₂ on Si₀.₇₅Ge₀.₂₅(001)", "model": "The clean cell has 289 atoms and is 10.9 × 10.9 Å in the plane. It repeats 16 Å of Si₀.₇₅Ge₀.₂₅, 6 Å of amorphous SiO₂, 10 Å of amorphous HfO₂ and 6 Å of amorphous SiO₂, with no vacuum. The cell is a periodic stack of 16 Å of Si₀.₇₅Ge₀.₂₅(001), at Si's r²SCAN lattice in the plane, and 10 Å of amorphous HfO₂, of about 9.5 g/cm³, with 6 Å of amorphous SiO₂ between them on each side. The alloy is ordered, and its outermost plane on each face is all Si. The channel's two faces have 24 Si–O and 4 Si–H bonds, and 2 Si–Si between their own atoms. The film has just enough oxygen to close every shell. The learned potentials NEP89 and PET-MAD melted the film and cooled it over about 160 ps, with restraints that kept the faces' chosen bonds, the layers and a small dipole, and kept it from crystallising. It was chosen from several such quenches for a clean gap and a weak field in the channel, in r²SCAN, as HfO₂/SiO₂ on Si(001), whose elements were then changed. r²SCAN made and undid 12 defects in it, to let it settle, and relaxed its atoms and its period. A real interface has many local structures, and this is only one model.", "method": "Plane-wave PAW DFT in our DFT code, with waves that fade out about a cutoff of 510 eV and end at 561, the one k-point (¼, ¼, ¼) and 0.01 eV of Gaussian smearing. A model of springs sketched routes for this step, with its possible partners and the sides from which they meet. PET-MAD and another learned potential followed those, and proposed 8 routes. The meta-GGA r²SCAN took a single point at each one's top, and relaxed the ends of each, with all atoms free in a fixed lattice. It ran a climbing-image nudged elastic band of five inner images on 1 of them. The values in the screened hybrid HSE06, the double range-separated hybrid HISS, the long-range corrected hybrid LC-ωPBE, r²SCAN+rVV10 and the GGA RPBE are single points on r²SCAN's structures. The periodic images of each stage's fitted dipole are removed by this study's own model of layered dielectrics. Every functional's start, top and end were solved with a search for lower electronic states. This is one step at one site of one model, and another mechanism can be lower. The energies have no vibrations, tunnelling or temperature.", "known_errors": "Against 10 measured activation energies of H₂'s reaction with dangling bonds and of the H's loss, with zero-point terms, HSE06 was 0.35 eV off on average (16% of their size). That missed our marks, but beat predicting no change between like cases. The others' mean misses were: HISS 0.36 eV (17%), r²SCAN 0.39 eV (18%). At the Si and Ge of a channel, its barriers counted from H₂ in the gas were on average 0.33 eV too low (21%), and its energies to free an H atom 0.48 eV too high (18%). Some of the measured barriers count from H₂ dissolved in the oxide, which could move that first error by 0.1 eV (6%) either way. Those are all in Si, SiGe, SiC or SiO₂, and no other material's, passivant's or step's energy was checked. In 162 cases drawn at random, a wider search from another seed found a top over 0.1 eV lower in r²SCAN for 11, by up to 1.05 eV (65% of its barrier). In 124 cases, VASP's r²SCAN barrier on the same structures differed by 0.01 eV on average (0.9%). A site alone was relaxed once from the clean stack's structure, with no search for lower forms. ", "notes": ["The path was begun for the named step, so a more direct one between these ends can be much lower.", "In r²SCAN the step between the relaxed ends differs from its name, as Si217–Si251 is parted at both ends and H290 starts bonded to Si94.", "In r²SCAN the start reacted as it relaxed, so it was relaxed again with Si251–H290 held apart, at about a learned potential's distance. It is no minimum, and energies that count from it depend on that distance.", "The hybrids' values are single points on r²SCAN's path.", "In HSE06, HISS, r²SCAN, r²SCAN+rVV10 and RPBE the top has a hole in the stack's own bands, or on atoms further from the site. Its energy then may depend on this thin cell, so no barrier or reaction energy uses it.", "In LC-ωPBE the top has spin or a change of bonds elsewhere in the stack. Its energy then depends on this thin cell, so no barrier or reaction energy uses it."], "conventions": "The reaction energy is the end's less the start's. Each is this route's own local minimum, with the reactants or the products side by side, and their lowest form can lie well under it. Atoms keep their numbers in the clean stack, but for added ones and the site's own H, which follow those, and z runs across the layers. Each near atom is given in one periodic image, so a bond may cross the cell's edge. An IAO charge is an atom's charge in our DFT code's intrinsic atomic orbitals.", "bonds_in_r²SCAN": {"broken": ["Si94–H290"], "formed": ["Si86–Si94", "Si251–H290"]}, "reaction_energy_eV": {"HSE06": -2.22, "HISS": -2.43, "LC-ωPBE": -2.41, "r²SCAN": -2.12, "r²SCAN+rVV10": -2.07, "RPBE": -2.05}, "eV over the neutral site alone and a free H atom": {"start": {"HSE06": -0.44, "HISS": -0.37, "LC-ωPBE": -0.27, "r²SCAN": -0.67, "r²SCAN+rVV10": -0.74, "RPBE": -0.38}, "end": {"HSE06": -2.66, "HISS": -2.8, "LC-ωPBE": -2.68, "r²SCAN": -2.79, "r²SCAN+rVV10": -2.82, "RPBE": -2.43}}, "agreement_of_the_functionals": {"all_give_the_reaction_energy_one_sign": true}, "paths": {"r²SCAN": {"distance_along_it_angstrom": [0.0, 0.89, 1.8, 2.68, 3.57, 4.55, 5.37], "uncorrected_energy_eV": [0.0, 0.04, 0.18, -1.14, -1.83, -2.07, -2.13], "lengths_angstrom": {"Si86–Si94": [3.14, 2.62, 2.4, 2.31, 2.33, 2.34, 2.34], "Si94–H290": [1.5, 1.55, 2.04, 2.71, 3.17, 3.45, 3.59], "Si217–Si251": [2.75, 2.72, 2.8, 3.37, 3.64, 3.78, 3.84], "Si251–H290": [2.55, 2.24, 1.63, 1.49, 1.47, 1.47, 1.47]}}}, "hydrogen's_vibrations_in_r²SCAN": {"moving_atoms_with_all_others_held": ["H290"], "harmonic_modes_per_cm": {"start": [886, 937, 2105], "top": [705, 1109, 1552], "end": [812, 831, 2237]}, "note": "The top's unstable mode needs atoms that are held here, so it isn't among these, and the top's zero-point term keeps a mode too many.", "zero_point_energy_to_add_eV": {"barrier": {"H": -0.035, "D": -0.025}, "reverse_barrier": {"H": -0.032, "D": -0.023}, "reaction_energy": {"H": -0.003, "D": -0.002}}}, "electrons_in_HSE06": {"gap of Si₀.₇₅Ge₀.₂₅, eV": 0.91, "start": {"iao_charges": {"H290": -0.18, "Si251": 1.37, "Si217": 1.37}, "hirshfeld_spins": {"Si86": 0.43}, "localised orbitals over the valence edge of Si₀.₇₅Ge₀.₂₅": [{"eV": -2.66, "spin": "down", "filling": 1.0, "largest_shares": {"Si217": 0.14, "Si251": 0.14, "O105": 0.06, "O221": 0.05}}, {"eV": 0.87, "spin": "down", "filling": 0.0, "largest_shares": {"Si86": 0.36}}]}, "top": {"iao_charges": {"H290": -0.24, "Si251": 1.29, "Si217": 1.21}, "hirshfeld_spins": {"Si86": 0.04, "Si94": 0.03, "Si70": 0.03, "Ge73": 0.03}}, "end": {"iao_charges": {"H290": -0.2, "Si251": 1.58, "Si217": 1.36}, "hirshfeld_spins": {"Si217": 0.62}, "localised orbitals over the valence edge of Si₀.₇₅Ge₀.₂₅": [{"eV": -0.68, "spin": "up", "filling": 1.0, "largest_shares": {"Si217": 0.51, "H290": 0.1, "O221": 0.09, "O272": 0.08}}]}}, "ends_in_r²SCAN": {"start": [{"atom": "H290", "bonds_angstrom": {"Si94": 1.498}}, {"atom": "Si251", "bonds_angstrom": {"O289": 1.612, "O105": 1.647, "O220": 1.659}, "bond_angles_degrees": [99.5, 104.5, 107.1]}, {"atom": "Si217", "bonds_angstrom": {"O221": 1.617, "O129": 1.648, "O272": 1.677}, "bond_angles_degrees": [101.7, 105.7, 109.1]}], "end": [{"atom": "H290", "bonds_angstrom": {"Si251": 1.469}}, {"atom": "Si251", "bonds_angstrom": {"H290": 1.469, "O289": 1.606, "O220": 1.62, "O105": 1.621}, "bond_angles_degrees": [106.7, 107.7, 108.7, 109.7, 111.2, 112.9]}, {"atom": "Si217", "bonds_angstrom": {"O221": 1.62, "O272": 1.632, "O129": 1.639}, "bond_angles_degrees": [106.5, 108.0, 112.7]}]}, "near_atoms_in_r²SCAN_angstrom": {"start": {"H290": [0.08, 0.62, -0.33], "Si251": [0.13, -1.32, 1.33], "Si94": [0.57, -0.5, -1.2], "O105": [0.38, -1.81, -0.23], "O220": [-1.43, -0.76, 1.34], "O97": [2.16, -0.14, -1.25], "O129": [2.05, 1.65, 1.16], "Si217": [2.41, 0.15, 1.73], "Si85": [-0.94, -0.05, -2.93], "O99": [-1.0, 2.67, -1.17], "Si160": [-2.61, 0.37, 1.32], "Si95": [-2.12, 1.55, -1.58], "O106": [-2.71, 1.02, -0.15], "O169": [-2.04, 1.4, 2.45], "O289": [-0.06, -2.64, 2.23], "Si91": [3.13, 1.1, -1.8], "Si96": [0.28, 3.65, -1.38], "Si175": [1.83, 3.25, 1.35], "O272": [3.95, -0.27, 1.22], "O221": [2.64, 0.33, 3.32], "H102": [3.88, 1.74, -0.69], "O190": [-0.12, 0.29, 4.2], "Si282": [-1.56, 0.97, 3.95], "Si86": [1.77, -2.85, -2.91], "Si138": [-0.32, -3.62, 3.47], "H104": [-2.65, -4.24, -0.2], "Hf260": [1.75, 0.21, 5.0], "O156": [3.46, -2.97, 3.03], "Si119": [-5.4, -0.84, 1.11]}, "top, those over 0.1 Å from the start": {"H290": [0.0, 0.0, 0.0], "Si251": [-0.04, -1.24, 1.05], "Si94": [0.77, -1.19, -1.46], "O105": [0.4, -2.22, -0.24], "O220": [-1.74, -1.03, 1.09], "O97": [2.06, -0.2, -1.18], "Si217": [2.34, 0.1, 1.66], "Si85": [-0.92, -0.13, -2.78], "O99": [-0.92, 2.57, -1.11], "Si160": [-2.68, 0.26, 1.28], "O106": [-2.8, 1.09, -0.11], "O169": [-1.93, 1.19, 2.38], "O289": [-0.1, -2.36, 2.28], "Si91": [3.06, 0.99, -1.72], "H102": [3.84, 1.64, -0.64], "O190": [-0.13, 0.35, 4.33], "Si138": [-0.36, -3.45, 3.42]}, "end, those over 0.1 Å from the start": {"H290": [0.32, -0.69, 1.92], "Si251": [-0.49, -1.63, 1.14], "Si94": [0.8, -1.17, -1.6], "O105": [0.28, -1.95, -0.25], "O220": [-1.93, -0.99, 0.77], "O97": [1.9, -0.03, -1.15], "O129": [2.16, 1.81, 1.16], "Si217": [2.73, 0.38, 1.7], "Si85": [-0.93, -0.05, -2.8], "O99": [-0.83, 2.62, -1.13], "Si160": [-2.63, 0.4, 1.21], "Si95": [-2.06, 1.63, -1.55], "O106": [-2.75, 1.32, -0.1], "O169": [-1.71, 1.07, 2.35], "O289": [-0.78, -2.95, 2.01], "Si91": [3.0, 1.08, -1.76], "Si175": [1.87, 3.39, 1.36], "O272": [4.24, 0.06, 1.17], "O221": [2.78, 0.49, 3.32], "H102": [3.76, 1.73, -0.68], "O190": [-0.09, 0.25, 4.38], "Si282": [-1.51, 0.87, 3.95], "Si138": [-0.49, -3.76, 3.37], "Hf260": [1.84, 0.24, 4.97], "Si119": [-5.24, -0.73, 1.14]}}, "other_routes_in_r²SCAN": ["Its start had the H atom bonded to the stack, and not free.", "Its start had the H atom bonded to the stack, and not free.", "Its start had the H atom bonded to the stack, and not free.", "Its start had the H atom bonded to the stack, and not free."], "run_times": ["r²SCAN relaxation in our DFT code (289 atoms): 197 s on 16 vCPUs (AMD EPYC).", "r²SCAN single point with a search for lower states in our DFT code, 2 runs (288 to 289 atoms): 242 to 594 s each on 32 vCPUs (AMD EPYC).", "sketches of the reaction's routes from a model of springs: 6 s on 2 vCPUs (AMD EPYC).", "searches for saddles and their ends with a learned potential, and not DFT (289 atoms): 65 s on one shared H100.", "r²SCAN single point in our DFT code, 8 runs (289 atoms): 109 to 542 s each on 32 vCPUs (AMD EPYC, Intel Xeon).", "r²SCAN relaxation of a reaction's end in our DFT code, 17 runs (289 atoms): 235 to 1,896 s each on 32 vCPUs (AMD EPYC, Intel Xeon).", "r²SCAN relaxation of a reaction's end in our DFT code, 2 runs (288 to 289 atoms): 18 to 21 s each on one H100.", "search of the reaction's routes with the learned potential PET-MAD (289 atoms): 772 s on 16 vCPUs (Intel Xeon).", "r²SCAN elastic band in our DFT code (289 atoms): 3,441 s on 32 vCPUs (AMD EPYC).", "r²SCAN single point with a search for lower states in our DFT code, 3 runs (289 atoms): 21 to 28 s each on one H100.", "HSE06 single point with a search for lower states in our DFT code, 5 runs (288 to 289 atoms): 70 to 96 s each on one H100.", "HISS single point with a search for lower states in our DFT code, 5 runs (288 to 289 atoms): 83 to 117 s each on one H100.", "RPBE single point with a search for lower states in our DFT code, 4 runs (288 to 289 atoms): 18 to 22 s each on one H100.", "RPBE single point with a search for lower states in our DFT code (289 atoms): 91 s on 32 vCPUs (AMD EPYC).", "r²SCAN+rVV10 single point with a search for lower states in our DFT code, 4 runs (288 to 289 atoms): 21 to 33 s each on one H100.", "r²SCAN+rVV10 single point with a search for lower states in our DFT code (289 atoms): 119 s on 32 vCPUs (AMD EPYC).", "LC-ωPBE single point with a search for lower states in our DFT code, 5 runs (288 to 289 atoms): 143 to 240 s each on one H100.", "r²SCAN displacements of hydrogen in our DFT code, 3 runs (289 atoms): 590 to 661 s each on 32 vCPUs (AMD EPYC 9755, Intel Xeon)."]}